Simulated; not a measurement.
{"formula": "Zr5Os4Ag", "space_group": "P4/mmm", "property": "vacancy", "of": {"defect": "Zr vacancy", "site": ["Zr", "2g", 0, 0, 0.3868], "ends_as": "Ag on Zr's site beside a vacancy of Ag", "charge": 0}, "method": {"name": "r²SCAN supercell, relaxed in a fixed cell", "program": "dft", "known_error": "In 25 pure metals the vacancy's energy was 0.3 eV from the measured one on average and up to 1.1 eV off; no alloy or metallic compound was checked, and of magnetic compounds only two oxides, whose O vacancies were 0.3 and 0.9 eV too high."}, "notes": ["It is in a supercell of 90 atoms that repeats every 9.8 Å.", "In the compound the chemical potential of Zr is at most its element's, and wherever it is lower, the vacancy costs less by as much.", "An element's sites are numbered in the order in which the structure lists them.", "The values leave out spin–orbit coupling."], "structure": {"cell": {"a": 3.258, "c": 17.035}, "sites": [["Zr", "1a", 0, 0, 0], ["Zr", "2g", 0, 0, 0.1931], ["Zr", "2g", 0, 0, 0.3868], ["Os", "2h", 0.5, 0.5, 0.0967], ["Os", "2h", 0.5, 0.5, 0.2914], ["Ag", "1d", 0.5, 0.5, 0.5]], "relaxed_in": "r²SCAN", "starting_structure": "a calculated one from the Alexandria database"}, "values": {"formation_energy_with_its_atom_put_in_its_element_eV": 2.19, "the_same_with_no_atom_moved_eV": 3.37, "element_as": "ω-Zr (space group P6/mmm, lower in r²SCAN than its usual form)", "change_of_net_moment_muB": 0.0}, "ground_state": {"method": "r²SCAN", "program": "dft", "energy_above_hull_meV_per_atom": 25, "magnetic_order": "none"}, "notes_on_the_results": {"notes": ["Of the sites that DFT relaxed, the cheapest is Zr3. The energy with no atom moved is rough, since it adds the gain by relaxing as found on the relaxation's coarser k-points.", "Relaxing moves the nearest atoms: 4 Os by 0.07 Å outwards on average; 4 Ag by between 2.87 Å inwards and 0.06 Å outwards; 5 Zr by 0.14 Å inwards on average. One Ag atom moves into the empty site and leaves its own, so the defect is an antisite beside a vacancy of Ag. The distances that shorten by 0.4 Å or more, to under 3.6 Å, are 2 Ag–Zr from 5.50 to 3.13 Å, 1 Ag–Ag from 4.61 to 2.92 Å, 2 Ag–Os from 4.82 to 2.96 Å, 1 Ag–Os from 5.82 to 2.97 Å, 1 Ag–Os from 3.55 to 2.97 Å and 1 Ag–Zr from 5.71 to 3.33 Å.", "A learned potential (PET-OMat) gave DFT its first guess, and found no other low minimum by pushing the atoms around this vacancy. The potential also relaxed nearby atoms of other elements into the empty site. Only its lowest result was a further starting structure for DFT, with one Ag moved in from 3.0 Å away. That led to the lowest form. A form with the site still empty could persist behind a barrier, which wasn't calculated. Such a starting structure might lower another site too. Such a search can miss a still lower form. Also relaxed: Zr3 from its first guess, 0.46 eV higher (its largest move is Zr's 0.19 Å). Further sites were relaxed only with that potential, which puts Zr1 higher, though it can misrank them, but can't rule out Zr2."]}, "run_times": {"this_property": ["The learned potential PET-OMat, relaxations of a supercell with a vacancy (89 atoms, 3 defect positions): 32 s on 16 vCPUs (AMD EPYC).", "r²SCAN relaxation in a fixed cell (89 atoms, 18 k-points, 6 steps): 69 s on 16 vCPUs (AMD EPYC).", "r²SCAN single point, 4 runs (89 atoms): from 38 s (18 k-points) to 4.1 min (100 k-points) on 16 vCPUs, summing to 8.1 min.", "r²SCAN single point, 2 runs (10 atoms): 24 s (162 k-points) and 66 s (900 k-points) on 4 vCPUs (Intel Xeon).", "r²SCAN relaxation in a fixed cell, 2 runs (18 k-points, 5 steps): 2.9 min (89 atoms) and 4.2 min (90 atoms) on 16 vCPUs (Intel Xeon).", "r²SCAN single point, 3 runs (89 atoms): from 4.8 min (18 k-points, spin-polarised) to 16 min (100 k-points) on 16 vCPUs (Intel Xeon), summing to 29 min.", "Together these used 12 vCPU-hours.", "Its runs, timed or not, include those on the perfect crystal, but not any shared ones behind its element's energy.", "Besides those, the learned potential PET-OMat, relaxations with an atom of another element moved into the empty site: 23 min on 16 vCPUs (AMD EPYC), for 64 vacancies at once."]}}